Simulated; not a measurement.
{"formula": "EuCuF6", "space_group": "R-3", "property": "magnetic ground state among collinear orders", "method": {"name": "r²SCAN", "program": "dft", "known_error": "On compounds whose moments are Eu's in our tests, it told rightly whether a magnet has a net moment or is an antiferromagnet in 40 of 65, gave a net moment to 25 of the 51 antiferromagnets, and gave moments to all 6 that have no magnetic order. Its competing phases and elements may have used any of our builds. Put on one zero, their energies agreed within 0.13 meV per atom in nine of ten, but about one magnetic run in fifty ended in another state."}, "notes": ["The moments are spins alone, and a site's is that within a sphere whose radius is about 0.4 of its atom's shortest bond.", "r²SCAN puts Eu's filled 4f levels too high, which narrows the gap of a compound of divalent Eu or closes it, and its volume can be 5% too small. It also binds trivalent Eu too weakly, by about 0.6 eV for each Eu atom beyond its usual error, in our test against measurement.", "Beside the open 4f shell of trivalent Ce, Eu or Yb, the gap in r²SCAN usually opens at the 4f levels, and was 4 to 8 times too narrow in our tests on five oxides."], "caution": "Some of these results are doubtful; see the notes after them.", "values": {"magnetic_order": "antiferromagnetic", "kind_of_order_is_decided_in_this_method": true, "net_moment_μB_per_formula_unit": 0.0, "site_moments_μB": {"Eu": [5.87, -5.87], "Cu": [1.23, -1.23], "F": [0.12, -0.12]}, "list_of_orders": [{"order": "the ground state's order (spins opposed in 2/3 of the Cu–Cu pairs at 5.25 Å, 2/3 at 5.61 Å and 2/3 of the Cu–Eu pairs at 3.84 Å)", "energy_meV_per_magnetic_atom": -11.3}, {"order": "Cu opposed to Eu (spins opposed in none of the Cu–Cu pairs at 5.25 Å, none at 5.61 Å and all of the Cu–Eu pairs at 3.84 Å)", "energy_meV_per_magnetic_atom": -10.0}, {"order": "spins opposed in 1/3 of the Cu–Cu pairs at 5.25 Å, 1/3 at 5.61 Å and 5/6 of the Cu–Eu pairs at 3.84 Å", "energy_meV_per_magnetic_atom": -9.5}, {"order": "parallel spins", "energy_meV_per_magnetic_atom": 0}]}, "structure": {"cell": {"a": 5.181, "c": 14.459}, "sites": [["Eu", "3a", 0, 0, 0], ["Cu", "3b", 0, 0, 0.5], ["F", "18f", 0.0364, 0.3742, 0.2431]], "relaxed_in": "r²SCAN", "starting_structure": "a calculated one from the Alexandria database"}, "ground_state": {"method": "r²SCAN", "program": "dft", "energy_above_hull_meV_per_atom": 60}, "notes_on_the_results": {"notes": ["By their coarse meshes of k-points, the list's energies can be several meV off.", "Its Eu has a moment of about 6 μB, which marks it as trivalent, or nearly so. The real trivalent ion has no moment in its ground state, since its orbital moment, which is left out here, cancels its spin. r²SCAN also puts its one empty majority-spin 4f level at or just above the Fermi level, which closes any real gap or makes it far too narrow.", "Cu spins are opposed in 2/3 of the Cu–Cu pairs at 5.18 Å and in 2/3 at 5.67 Å. Eu spins are opposed in 2/3 of the Eu–Eu pairs at 5.18 Å and in 2/3 at 5.67 Å. The spins form alternating (110) layers, 2.6 Å apart.", "This is the lowest state found from 11 collinear starts. The list's distances and energies, per Eu or Cu atom, are from rougher runs with fewer k-points, on the structure to which parallel spins first relaxed. With the two compared states relaxed and with the full k-points, this state lies 15.0 meV per Eu or Cu atom below parallel spins. The list leaves out further states, from −8.4 up.", "Parallel spins gain 5.6 meV per Eu or Cu atom by a distortion that changes the crystal's symmetry, to which an opposed order led, and the comparison allows for that. Much of that gain may come from another filling of the f orbitals, and not from the atoms' moves.", "In its magnetic order, a distortion strains the crystal by up to 3.0% and shifts atoms by up to 0.06 Å, which is averaged out in the structure that is given."]}}